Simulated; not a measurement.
{"formula": "ScB2", "space_group": "P6/mmm", "property": "orbital make-up of the electronic states", "method": {"name": "r²SCAN, with Löwdin's projections of the states", "program": "our DFT code", "known_error": "In our tests on 61 crystals, our DFT code and VASP agreed within 0.05 eV on a centre and 1 point on a share nine times in ten, but another choice of orbitals often changes a share by 10 to 60% of itself, and typically moves a centre by 0.1 eV, or by 0.3 for an early metal's d and 0.7 for a metal's p."}, "notes": ["Our DFT code projects the states on free atoms' orbitals, made orthogonal by Löwdin's method, and our own script averages over energy, so counts and shares are approximate.", "A shell's centre is the mean energy of the middle 80% of its filled states, over all its element's atoms, and its marks are the means around their 10% and 90% points. Its count includes its share of the bonds, so a formally empty shell has one too.", "Energies are from the Fermi level, and states are counted down to −17 eV. A shell may have gaps between its marks, so its centre is a mean and needn't be a level. Weight in a distant band can pull a mark far out, and the centre too.", "Densities of states are of both spins, and are converged to about 5%, except beside narrow peaks and in dips. Those at the Fermi level are averaged over about 0.1 eV, so beside a steep edge they take in its tail.", "The rest of the states lies in shells that aren't named, such as most elements' outer s, or in no orbital, as between the atoms. Most metals' empty p shells aren't projected on, so their neighbours' counts and shares take in part of that weight.", "The d shell of Sc is wide enough to take in part of the neighbours' states, so its weight in the filled states and at the Fermi level can be too high."], "values": {"filled_shells": {"Sc 3d": {"electrons_per_atom": 1.8, "centre_eV": -2.65, "lower_mark_eV": -8.0, "upper_mark_eV": -0.3}, "B 2p": {"electrons_per_atom": 2.6, "centre_eV": -3.62, "lower_mark_eV": -8.2, "upper_mark_eV": -1.3}}, "states_at_the_fermi_level_per_eV_per_atom": 0.28, "mean_states_per_eV_per_atom_in_ranges_from_the_fermi_level": {"−1.5 to 0 eV": 0.28, "−0.3 to 0 eV": 0.27, "0 to 0.3 eV": 0.29, "0 to 1.5 eV": 0.2}, "shares_at_the_fermi_level_percent": {"Sc 3d": 68, "B 2p": 28, "the rest": 4}, "states_at_the_fermi_level_per_eV_per_atom_of_its_element": {"Sc 3d": 0.58, "B 2p": 0.12}}, "structure": {"cell": {"a": 3.142, "c": 3.526}, "sites": [["Sc", "1a", 0, 0, 0], ["B", "2d", "1/3", "2/3", 0.5]], "relaxed_in": "r²SCAN", "starting_structure": "a measured one from the Crystallography Open Database"}, "ground_state": {"method": "r²SCAN", "program": "our DFT code", "energy_above_hull_meV_per_atom": 0, "magnetic_order": "none"}, "notes_on_the_results": {"notes": ["Within 1.5 eV of the Fermi level the density of states, per eV and atom and averaged over about 0.1 eV, is highest (0.36) at the lower end of that range. Within 1.5 eV of the Fermi level it is lowest (0.072) at the upper end of that range."]}, "run_times": {"this_property": ["Our DFT code, r²SCAN single point with density of states (3 atoms, 1,690 k-points, 10,944-point k-mesh for the density of states): 7 s on 4 vCPUs (Intel Xeon)."]}}